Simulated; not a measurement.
{"formula": "BeTe", "space_group": "P6_3mc", "property": "point defect", "of": {"defect": "Be vacancy"}, "method": {"name": "HSE06 supercell at one k-point, with the atoms held where r²SCAN left them after a search in PBEsol, and corrected for its size", "program": "VASP 6.6.1, with our DFT code for the band gap and the permittivities, and pydefect 0.10.1 for the correction"}, "notes": ["Charges from +2 to −2 were calculated, in a supercell of 48 atoms whose images lie 10.3 Å apart. There, at one mean-value k-point, away from Γ, VASP relaxed 26 defect structures with PBEsol, and then, with r²SCAN, the best at each charge that the defect held. A relaxation stops, often at its first step in the second functional, once it is predicted to gain under 4 meV more in the first or 8 meV in the second, and that gain is counted. One that runs out of steps may have up to 50 meV left. The size correction (after Kumagai and Oba) uses a static permittivity of 7.9 to 8.3 by axis.", "At a charge of 0 or above, the vacancy's holes can bond the anions around it in many ways. So further starting structures brought those anions together, or moved one towards the empty site. The most promising new structures, if any, were also relaxed in r²SCAN, and count where it finds them clearly lower. A still lower one isn't ruled out.", "Each charge's spin was chosen at a k-point that splits degenerate levels, and in PBEsol unless another came close there, so a higher one may be the true one.", "The remaining notes are on the crystal's structure and ground state.", "The gap in r²SCAN is typically 20 to 30% too narrow, by our tests.", "With spin–orbit coupling a gap in r²SCAN is usually too narrow, so it needn't be nearer the real one than the gap without."], "caution": "Some of these results are doubtful; see the notes after them.", "structure": {"cell": {"a": 3.987, "c": 6.582}, "sites": [["Be", "2b", "1/3", "2/3", 0], ["Te", "2b", "1/3", "2/3", 0.3736]], "relaxed_in": "r²SCAN", "starting_structure": "a calculated one from the Materials Project"}, "values": {"host_band_gap_eV": 2.92, "stable_charges": [0, -1, -2], "transition_levels": [{"charges": "0/-1", "above_valence_band_eV": null, "below_conduction_band_eV": null}, {"charges": "-1/-2", "above_valence_band_eV": null, "below_conduction_band_eV": null}]}, "ground_state": {"method": "r²SCAN", "program": "our DFT code", "energy_above_hull_meV_per_atom": 6, "magnetic_order": "none"}, "notes_on_the_results": {"notes": ["VASP then ran HSE06 on three of the defect's structures and on the perfect cell, with the atoms held. Those are the states that were stable in r²SCAN or might become so, and the hybrid hasn't tested any other charge. The valence-band top is the perfect cell's highest level, moved by r²SCAN's step from its k-point to the true top, and the gap of 2.9 eV is HSE06's by our DFT code. These values leave out spin–orbit coupling, which narrows the ground state's gap by 0.29 eV.", "A carrier is widely spread in the hybrid. In so small a cell its exchange with itself and the size correction then make its level too deep, so that isn't settled. In our tests such acceptors came out 0.15 to 0.35 eV deeper than measured.", "As the Fermi level rises through the gap, the defect's charge goes from 0 to −1, then −2. (0/−1) isn't settled, and came out 0.30 eV above the valence-band top and 2.62 eV below the conduction-band bottom. (−1/−2) isn't settled, and came out 0.74 eV above the valence-band top and 2.18 eV below the conduction-band bottom. No positive state was found to be stable in the gap.", "Counting from the valence-band top, the study from r²SCAN's energies, in the same gap, has (0/−1) at 0.15 eV; (−1/−2) at 0.61 eV.", "At a charge of −2, its 4 nearest Te (at first 2.45 Å away) move about 0.05 Å inwards. At a charge of −1, with one unpaired electron, its 4 nearest Te (at first 2.45 Å away) move about 0.05 Å inwards. At a charge of 0, with two unpaired electrons and 54% of the atoms' spin on four Te, its 4 nearest Te (at first 2.45 Å away) move about 0.05 Å inwards.", "At a charge of 0 and −1 a carrier has a wide orbital, which in so small a cell gains up to 0.12 eV too much by exchange with itself, so it may be bound that much less.", "In r²SCAN another spin lay about as low at a charge of 0. The hybrid wasn't run with that spin, so such a charge may be more stable than it seems here.", "HSE06 often makes so wide a gap too narrow, by a few tenths of an eV or, in the widest, by over 2 eV, so levels may lie further from one edge or both than is given, and one just inside the true gap may be missed.", "The remaining notes are on the crystal's structure and ground state.", "The crystal lies 6 meV per atom above another structure of this formula, one from the Materials Project in space group F-43m."], "on_the_method": {"known_error": "This sort of defect wasn't checked systematically, but donors' levels deeper than 0.1 eV were 0.3 eV from measured ones on average, and anion vacancies' 0.5 eV."}}, "run_times": {"this_property": ["Our DFT code, r²SCAN single point (4 atoms, 144 k-points): 3 s on 4 vCPUs (AMD EPYC).", "Our DFT code, HSE06 single point (4 atoms, 144 k-points): 9 s on 16 vCPUs (AMD EPYC).", "Our DFT code, r²SCAN single point with band energies (4 atoms, 320 k-points, bands at 4 k-points): 8 s on 4 vCPUs (AMD EPYC).", "Our DFT code, r²SCAN DFPT Γ-point phonons, permittivity and Born charges with their ground state (4 atoms, 144 k-points, 600-point k-mesh for the density and further k-points of its own for the field's response): 31 s on 4 vCPUs (AMD EPYC).", "pydefect, finite-size charge corrections, 24 runs: 2 to 3 s each on 4 vCPUs, summing to 52 s.", "Its runs, timed or not, include those on the perfect crystal, and the semilocal search for the defect's structures."]}}